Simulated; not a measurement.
{"material": "amorphous SiO₂/largely crystalline HfO₂ with an oxide layer of 50% Dy and 50% Mg", "family": "dipole layers between amorphous silica and largely crystalline hafnia", "design": {"dopant": "Mg", "codopant": "Dy", "share": 50}, "added_cations_1e14_per_cm2": {"Dy": 3.63, "Mg": 3.63}, "method": "Learned potentials made this structure. NEP89 quenched the two films, and PET-MAD relaxed them, and then, with every mass set to 25 u, melted the middle of the stack at 5000 K, held it at 3200 K for 4.5 ps, cooled it to 1400 K in 9 ps and then to 100 K, and relaxed it. r²SCAN in our DFT code at 500 eV (PAW, Γ point, dipole correction) then relaxed it for up to 12 steps, towards 0.12 eV/Å. Atoms tagged 0 stayed where the potentials put them, and those tagged 2 moved as one body. The undoped stacks' and crystalline oxides' values were calculated beforehand in our DFT code, with the same PAW files. A threshold shift is the vacuum step of a blank, which is the same stack with a layer of HfO₂, less this stack's. The learned potential is poor for open 4f shells, so it melted Y in place of Dy, and only the DFT relaxation tells the two apart. There Dy is trivalent, with its 4f electrons held in the core, so their levels are left out of the gap.", "check_against_measurements": "This method missed its check: for six elements, differences between mean shifts were 0.32 V off, where 0.25 was allowed and predicting no change gives 0.44. That supports a large change's direction, and not its size. The other quantities are unchecked. Measured with Dy alone, in other stacks: about −0.25 V from a 1 nm cap, of which an unknown share reached the interface (Van Elshocht et al., Journal of Vacuum Science and Technology B 27, 209, 2009).", "limits": "There is no silicon channel, gate metal or fixed charge, and the layer was put at the interface by hand. The potentials have no explicit long-range electrostatics. PET-MAD's energies favour large dipoles more than r²SCAN's do, so it probably exaggerates differences between layers. The slab's free faces can set its gap. The melt's height is fixed by an assumed volume for each oxide, which the added thickness mostly repeats.", "note": "This is one small glass. Its step scatters from glass to glass by 0.6 to 1.2 V, depending on the layer, so only the mean of many is a prediction. A state's shares are as our DFT code divides it among the atoms, and another division would give other shares.", "caution": "Some of these results are doubtful; see the notes after them.", "zero_of_the_shifts": "The blank only adds HfO₂ to HfO₂, which should shift nothing, yet its vacuum step lies 0.26 ± 0.05 V from that of the stack with no layer, for an unknown cause. So the zero of these shifts is unsure by about that much, and those from the blank were mostly more negative than the measured ones.", "threshold_shift_of_all_cells_V": {"mean": -0.388, "standard_error": 0.078, "cells": 128, "mean_from_the_stack_with_no_layer": -0.124}, "r2SCAN": {"vacuum_step_hafnia_less_silica_eV": -1.519, "slab_gap_eV": 3.619, "highest_filled_state_shares": {"Si": 0.03, "O": 0.95, "Hf": 0.0, "Mg": 0.02, "Dy": 0.01}, "lowest_empty_state_shares": {"Si": 0.01, "O": 0.43, "Hf": 0.54, "Mg": 0.01, "Dy": 0.02}, "threshold_shift_V": -0.007, "largest_force_left_eV_per_angstrom": 0.049, "dopants": {"Dy": {"effective_coordination_number": 5.22, "oxygen_bond_angstrom": 2.274, "share_of_its_oxygens_on_Si": 0.53, "share_of_its_oxygens_on_Hf": 0.74}, "Mg": {"effective_coordination_number": 3.98, "oxygen_bond_angstrom": 2.01, "share_of_its_oxygens_on_Si": 0.5, "share_of_its_oxygens_on_Hf": 0.64}}, "Si_O_Si_bridges": 39, "oxygens_on_one_Si": 18, "O_O_bonds": 0}, "structure_from_the_learned_potentials": {"cell_angstrom": [10.5, 10.5, 29.0], "elements": "Si Si O O Si O Si O Si Si O O O O O O Si O O Si O O Si O O O O O Si O O O O Si O O Si Si O O Si O Si Si O O Si Si O O O O O O Si O O O O O O O Si O O Si O Si Si O O Si O O O Hf Hf O Hf Hf O Hf Hf O O O O O O Hf O O O O O O O O O Hf Hf O O O Hf Hf O O O Hf O O O O Hf O Hf O O Hf Hf O Hf Hf Hf Hf O O O O O Hf O Hf O O O O O Hf O O O Hf O O O Mg Mg O O Mg O O O Dy Dy Mg O O Dy Dy", "tags": "101011110001111000100001101100000001100111100011101010011100011000010001112212221112122122111221222121121112122221211122121121211122221121211122111111111111111111", "positions_angstrom": [[1.919, 3.428, 16.014], [3.743, 7.962, 6.335], [8.719, 10.016, 16.174], [6.683, 7.696, 8.23], [0.049, 5.071, 11.351], [1.323, 7.934, 9.607], [6.909, 10.005, 11.97], [2.718, 5.621, 9.375], [7.82, 4.75, 7.388], [2.595, 2.684, 7.664], [5.491, 1.182, 6.501], [9.702, 9.088, 10.606], [2.502, 1.896, 16.209], [9.032, 5.087, 15.591], [6.163, 9.904, 10.51], [7.615, 5.301, 8.906], [2.109, 6.927, 8.644], [10.08, 1.79, 8.501], [6.102, 6.752, 10.628], [6.416, 6.373, 9.114], [4.412, 10.348, 8.463], [3.906, 3.559, 7.983], [4.159, 0.345, 6.927], [7.336, 8.45, 12.267], [5.885, 10.497, 13.094], [9.396, 4.462, 7.224], [5.816, 2.912, 12.413], [4.414, 1.276, 10.751], [6.806, 7.455, 6.618], [1.114, 6.364, 7.512], [6.284, 1.548, 8.998], [2.072, 2.208, 9.1], [2.573, 7.153, 5.483], [4.028, 4.717, 9.104], [5.128, 5.672, 8.451], [0.099, 3.696, 10.369], [10.196, 7.848, 9.718], [6.64, 1.864, 7.432], [7.368, 5.939, 6.362], [3.249, 2.514, 12.59], [9.838, 10.387, 11.545], [1.477, 5.268, 12.018], [9.435, 0.96, 16.421], [9.496, 8.738, 6.69], [3.752, 9.564, 6.035], [1.523, 3.654, 6.991], [5.637, 3.382, 13.972], [0.518, 2.246, 9.748], [4.372, 3.988, 10.518], [0.493, 5.216, 5.295], [9.471, 4.811, 12.608], [6.892, 3.44, 7.155], [4.952, 2.153, 14.81], [9.544, 8.254, 8.251], [1.056, 6.641, 5.92], [9.961, 6.378, 10.434], [8.297, 0.386, 11.869], [0.225, 1.108, 10.9], [3.296, 7.754, 7.899], [2.926, 1.389, 6.774], [8.011, 1.134, 7.035], [0.012, 9.907, 12.916], [4.447, 2.71, 11.515], [10.473, 7.84, 5.738], [5.292, 7.533, 6.002], [9.605, 1.288, 7.007], [10.063, 10.273, 6.625], [5.303, 0.467, 9.668], [0.107, 3.94, 6.287], [7.954, 8.522, 6.148], [10.096, 2.412, 5.898], [6.266, 7.221, 12.152], [3.856, 5.646, 18.984], [4.559, 4.644, 13.962], [1.907, 4.086, 21.888], [8.626, 0.585, 23.27], [7.737, 4.055, 16.815], [4.625, 7.591, 21.695], [3.38, 0.587, 23.28], [6.041, 2.337, 22.169], [2.908, 7.93, 18.504], [2.919, 9.069, 16.552], [1.92, 1.646, 18.242], [9.877, 4.089, 21.684], [0.674, 2.28, 19.846], [9.876, 0.588, 21.688], [4.676, 2.341, 23.646], [5.862, 9.161, 20.126], [4.626, 0.591, 21.692], [0.793, 5.837, 22.17], [0.883, 5.89, 17.624], [6.658, 7.151, 15.481], [5.913, 3.739, 17.642], [9.875, 7.588, 21.685], [1.906, 7.589, 21.89], [3.517, 2.76, 18.729], [9.924, 2.34, 23.644], [7.484, 9.338, 23.694], [7.483, 5.833, 23.699], [4.648, 7.456, 19.506], [6.041, 9.337, 22.172], [4.624, 10.018, 15.743], [3.098, 4.453, 16.206], [2.233, 2.338, 23.705], [7.694, 7.692, 19.558], [9.814, 0.5, 19.645], [0.891, 8.502, 16.866], [2.234, 9.338, 23.704], [8.306, 9.601, 19.689], [3.378, 7.588, 23.281], [7.155, 0.587, 21.878], [4.626, 4.095, 21.694], [1.906, 0.588, 21.891], [0.649, 9.393, 19.954], [0.793, 2.337, 22.173], [8.322, 1.658, 19.298], [5.071, 6.528, 14.547], [6.169, 6.028, 20.058], [9.925, 9.334, 23.644], [8.63, 7.584, 23.271], [0.134, 4.401, 18.978], [7.482, 2.335, 23.693], [6.704, 0.563, 19.561], [0.798, 7.695, 18.843], [0.792, 9.337, 22.173], [0.085, 9.445, 14.803], [7.156, 4.087, 21.879], [8.805, 4.574, 18.417], [9.743, 7.664, 14.73], [6.243, 0.402, 17.698], [7.152, 7.585, 21.886], [3.378, 4.087, 23.28], [9.924, 5.835, 23.641], [8.629, 4.085, 23.269], [0.76, 5.967, 20.065], [0.927, 3.336, 17.374], [4.675, 5.838, 23.656], [5.874, 2.319, 20.092], [2.232, 5.838, 23.701], [4.939, 4.019, 19.416], [10.493, 0.751, 17.684], [6.248, 7.786, 18.159], [4.677, 9.34, 23.65], [6.038, 5.835, 22.177], [3.731, 7.272, 15.94], [7.038, 3.698, 14.738], [8.542, 2.306, 16.505], [8.535, 6.302, 13.935], [2.879, 5.992, 17.28], [6.789, 6.053, 13.115], [4.854, 7.63, 12.91], [2.517, 4.235, 13.219], [3.08, 0.092, 17.939], [2.112, 9.695, 14.802], [1.138, 3.662, 14.616], [4.705, 1.72, 16.91], [9.491, 3.329, 14.201], [9.994, 6.698, 16.431], [9.255, 7.392, 18.391], [10.234, 1.136, 15.025], [6.64, 9.131, 16.325], [3.937, 0.456, 13.808]]}, "structure_after_r2SCAN": {"cell_angstrom": [10.5, 10.5, 29.0], "elements": "Si Si O O Si O Si O Si Si O O O O O O Si O O Si O O Si O O O O O Si O O O O Si O O Si Si O O Si O Si Si O O Si Si O O O O O O Si O O O O O O O Si O O Si O Si Si O O Si O O O Hf Hf O Hf Hf O Hf Hf O O O O O O Hf O O O O O O O O O Hf Hf O O O Hf Hf O O O Hf O O O O Hf O Hf O O Hf Hf O Hf Hf Hf Hf O O O O O Hf O Hf O O O O O Hf O O O Hf O O O Mg Mg O O Mg O O O Dy Dy Mg O O Dy Dy", "tags": "101011110001111000100001101100000001100111100011101010011100011000010001112212221112122122111221222121121112122221211122121121211122221121211122111111111111111111", "positions_angstrom": [[2.047, 3.724, 15.912], [3.743, 7.962, 6.335], [8.854, 10.235, 15.991], [6.683, 7.696, 8.23], [0.081, 5.137, 11.258], [1.349, 7.966, 9.592], [6.998, 10.014, 11.972], [2.717, 5.618, 9.364], [7.82, 4.75, 7.388], [2.595, 2.684, 7.664], [5.491, 1.182, 6.501], [9.744, 9.167, 10.545], [2.599, 2.184, 16.102], [9.109, 5.257, 15.433], [6.184, 9.924, 10.541], [7.615, 5.301, 8.906], [2.109, 6.927, 8.644], [10.08, 1.79, 8.501], [6.094, 6.772, 10.619], [6.416, 6.373, 9.114], [4.412, 10.348, 8.463], [3.906, 3.559, 7.983], [4.159, 0.345, 6.927], [7.433, 8.45, 12.206], [6.062, 10.466, 13.189], [9.396, 4.462, 7.224], [5.877, 2.938, 12.322], [4.432, 1.262, 10.778], [6.806, 7.455, 6.618], [1.114, 6.364, 7.512], [6.284, 1.548, 8.998], [2.072, 2.208, 9.1], [2.573, 7.153, 5.483], [4.028, 4.717, 9.104], [5.128, 5.672, 8.451], [0.115, 3.76, 10.287], [10.223, 7.899, 9.696], [6.64, 1.864, 7.432], [7.368, 5.939, 6.362], [3.284, 2.586, 12.548], [9.898, 10.444, 11.502], [1.522, 5.35, 11.886], [9.594, 1.166, 16.226], [9.496, 8.738, 6.69], [3.752, 9.564, 6.035], [1.523, 3.654, 6.991], [5.711, 3.51, 13.852], [0.524, 2.291, 9.722], [4.396, 4.011, 10.504], [0.493, 5.216, 5.295], [9.524, 4.911, 12.517], [6.892, 3.44, 7.155], [5.024, 2.283, 14.678], [9.544, 8.254, 8.251], [1.056, 6.641, 5.92], [9.961, 6.433, 10.378], [8.359, 0.417, 11.845], [0.261, 1.195, 10.906], [3.296, 7.754, 7.899], [2.926, 1.389, 6.774], [8.011, 1.134, 7.035], [0.127, 9.944, 12.825], [4.482, 2.734, 11.475], [10.473, 7.84, 5.738], [5.292, 7.533, 6.002], [9.605, 1.288, 7.007], [10.063, 10.273, 6.625], [5.315, 0.459, 9.671], [0.107, 3.94, 6.287], [7.954, 8.522, 6.148], [10.096, 2.412, 5.898], [6.319, 7.253, 12.126], [4.003, 5.974, 18.825], [4.624, 4.753, 13.801], [2.039, 4.441, 21.684], [8.758, 0.94, 23.066], [7.837, 4.231, 16.652], [4.757, 7.946, 21.49], [3.512, 0.942, 23.075], [6.172, 2.692, 21.965], [2.991, 8.229, 18.362], [3.044, 9.326, 16.428], [2.033, 1.916, 18.106], [10.009, 4.444, 21.48], [0.769, 2.609, 19.686], [10.008, 0.943, 21.484], [4.808, 2.696, 23.442], [5.976, 9.509, 19.927], [4.757, 0.946, 21.488], [0.925, 6.192, 21.966], [0.972, 6.184, 17.466], [6.729, 7.328, 15.384], [5.996, 3.995, 17.454], [10.006, 7.944, 21.48], [2.038, 7.944, 21.685], [3.615, 3.056, 18.593], [10.056, 2.695, 23.44], [7.616, 9.693, 23.489], [7.615, 6.188, 23.494], [4.766, 7.804, 19.307], [6.172, 9.692, 21.968], [4.7, 10.28, 15.643], [3.239, 4.748, 16.09], [2.365, 2.693, 23.501], [7.762, 8.032, 19.336], [9.912, 0.823, 19.456], [0.998, 8.812, 16.719], [2.366, 9.693, 23.5], [8.422, 9.935, 19.522], [3.51, 7.942, 23.077], [7.287, 0.942, 21.674], [4.758, 4.45, 21.49], [2.037, 0.942, 21.687], [0.776, 9.741, 19.758], [0.925, 2.692, 21.969], [8.44, 1.986, 19.031], [5.142, 6.614, 14.536], [6.325, 6.424, 19.859], [10.057, 9.689, 23.44], [8.761, 7.939, 23.066], [0.231, 4.697, 18.841], [7.614, 2.69, 23.489], [6.832, 0.884, 19.331], [0.877, 8.017, 18.674], [0.924, 9.692, 21.968], [0.224, 9.577, 14.724], [7.288, 4.442, 21.675], [8.923, 4.86, 18.216], [9.838, 7.818, 14.634], [6.412, 0.682, 17.467], [7.284, 7.94, 21.682], [3.51, 4.442, 23.076], [10.056, 6.19, 23.437], [8.76, 4.44, 23.065], [0.867, 6.297, 19.881], [1.054, 3.641, 17.261], [4.807, 6.193, 23.452], [6.018, 2.643, 19.892], [2.364, 6.193, 23.496], [5.024, 4.301, 19.209], [10.627, 1.015, 17.509], [6.323, 8.172, 17.934], [4.809, 9.695, 23.446], [6.17, 6.19, 21.973], [3.845, 7.523, 15.845], [7.085, 3.844, 14.644], [8.733, 2.53, 16.27], [8.652, 6.451, 13.78], [2.955, 6.278, 17.168], [6.861, 6.095, 13.08], [4.928, 7.702, 12.894], [2.612, 4.372, 13.077], [3.221, 0.385, 17.801], [2.263, 9.881, 14.644], [1.251, 3.937, 14.526], [4.79, 1.947, 16.77], [9.643, 3.478, 14.126], [9.989, 6.855, 16.331], [9.34, 7.706, 18.212], [10.421, 1.308, 14.846], [6.721, 9.413, 16.012], [4.023, 0.575, 13.667]]}, "notes_on_the_results": {"known_limit": "Where our DFT code holds a lanthanide's 4f shell in the core, it uses pslibrary's PAW files with an added f projector. That projector was set by agreement with VASP, so a repeat in VASP isn't wholly independent. "}, "run_times": ["melt and quench of 2 cells with the learned potential PET-MAD, 64 runs (162 atoms): 2,444 to 7,464 s each on 4 vCPUs (AMD EPYC, Intel Xeon).", "r²SCAN relaxation in our DFT code, 128 runs (162 atoms): 111 to 1,557 s each on 16 vCPUs (AMD EPYC, Intel Xeon).", "HSE06 single point in our DFT code, 4 runs (162 atoms): 434 to 1,188 s each on 16 vCPUs (AMD EPYC, Intel Xeon)."]}